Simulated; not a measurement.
{"formula": "LiY2MnS5", "space_group": "Cmc2_1", "property": "relaxed structure and formation energy", "method": {"name": "r²SCAN", "program": "dft", "known_error": "On compounds other than oxides and halides in our tests, it missed measured formation enthalpies by 0.06 eV per atom and volumes by 1.6% on average. Its competing phases and elements may have used any of our builds. Put on one zero, their energies agreed within 0.13 meV per atom in nine of ten, but about one magnetic run in fifty ended in another state."}, "notes": ["A learned potential took the relaxation's first steps, and DFT finished it. No distortion of lower symmetry was looked for, except any that an order of spins or orbitals brings, so the crystal may be unstable against one.", "The hull is built from a list of measured and predicted phases of these elements, in the same method. Most of those were relaxed by a learned potential and then loosely by DFT, which in a few left the potential's cell as it was.", "In our tests the cohesive energies of 22 transition metals missed by 0.4 eV per atom on average, and a compound carries its elements' errors in proportion.", "A label such as Y1 counts that element's sites, in the structure's order.", "Our list of phases has no other structure of this formula, so none was compared.", "Its gap is called direct or indirect in the zone of the magnetic cell, which is twice as large as the crystal's primitive cell and folds its bands.", "r²SCAN can choose the wrong magnetic order, or give one to a crystal that really has none."], "caution": "Some of these results are doubtful; see the notes after them.", "structure": {"cell": {"a": 3.771, "b": 17.736, "c": 10.449}, "sites": [["Li", "4a", 0, 0.2249, 0], ["Y", "4a", 0, 0.1044, 0.307], ["Y", "4a", 0, 0.1154, 0.6906], ["Mn", "4a", 0, 0.4095, 0.4906], ["S", "4a", 0, 0.0285, 0.0682], ["S", "4a", 0, 0.308, 0.3411], ["S", "4a", 0, 0.3216, 0.6588], ["S", "4a", 0, 0.3579, 0.9999], ["S", "4a", 0, 0.4824, 0.3048]], "relaxed_in": "r²SCAN", "before_relaxation": {"source": "a calculated one from the Alexandria database", "space_group": "Cmc2_1", "cell": {"a": 3.789, "b": 17.903, "c": 10.438}, "sites": [["Li", "4a", 0, 0.2248, 0], ["Y", "4a", 0, 0.1036, 0.3052], ["Y", "4a", 0, 0.114, 0.6888], ["Mn", "4a", 0, 0.4084, 0.4885], ["S", "4a", 0, 0.0288, 0.0671], ["S", "4a", 0, 0.3092, 0.3394], ["S", "4a", 0, 0.3215, 0.6582], ["S", "4a", 0, 0.3583, 0.998], ["S", "4a", 0, 0.4825, 0.3034]]}}, "values": {"formation_energy_eV_per_atom": -1.829, "energy_above_hull_meV_per_atom": 38, "cohesive_energy_eV_per_atom": 4.92, "band_gap_eV": 0.77, "gap_is_direct": true, "least_direct_gap_eV": 0.77, "density_g_per_cm3": 3.8, "volume_Å3_per_atom": 19.41, "magnetic_order": "antiferromagnetic", "kind_of_order_is_decided_in_this_method": true, "net_moment_μB_per_formula_unit": 0.0, "dimensions_of_bonding": 3, "is_polar": true, "nearest_neighbours_Å": {"Mn–S": 2.33, "Li–S": 2.36, "Y–S": 2.77}, "neighbours": {"Li": "5 S (1 at 2.36, 2 at 2.58 and 2 at 2.64 Å) [LiS₅ square pyramid]", "Y1": "9 S (7 at 2.77 to 2.87 and 2 at 3.61 to 3.63 Å)", "Y2": "8 S (7 at 2.78 to 2.86 and 1 at 3.67 Å) and 2 Mn at 3.68 Å [1 more S at 4.24 Å]", "Mn": "5 S (3 at 2.33, 1 at 2.35 and 1 at 2.38 Å) [MnS₅ trigonal bipyramid]", "S1": "2 Mn at 2.33 Å (108° apart) and 3 Y (1 at 2.84, 1 at 2.86 and 1 at 3.61 Å)", "S2 and S3": "1 Mn at 2.35 to 2.38 Å, 2 Li at 2.58 to 2.64 Å and 3 Y (2 at 2.77 to 2.81 and 1 at 3.63 to 3.67 Å)", "S4": "1 Li at 2.36 Å and 4 Y (2 at 2.78 and 2 at 2.84 Å)", "S5": "1 Mn at 2.33 Å and 4 Y (2 at 2.83 and 2 at 2.87 Å)"}, "shortest_distances_of_other_pairs_Å": {"Li–Mn": 3.04, "Li–Li": 3.77, "Y–Y": 3.77, "Mn–Mn": 3.77, "Li–Y": 3.77}, "lowest_mixture_of_other_formulas": [{"formula": "LiYS2", "space_group": "R-3m", "share_of_atoms": 0.444, "formation_energy_eV_per_atom": -2.123, "structure_is_from": "the Materials Project"}, {"formula": "Y2S3", "space_group": "Ia-3", "share_of_atoms": 0.278, "formation_energy_eV_per_atom": -2.408, "structure_is_by_analogy": true}, {"formula": "MnS2", "space_group": "P-3m1", "share_of_atoms": 0.167, "formation_energy_eV_per_atom": -0.782, "structure_is_by_analogy": true}, {"formula": "MnS", "space_group": "F-43m", "share_of_atoms": 0.111, "formation_energy_eV_per_atom": -1.12, "structure_is_from": "the Materials Project"}], "energy_above_that_mixture_meV_per_atom": 38}, "notes_on_the_results": {"notes": ["Through its 5 S, Li shares edges with 2 Li, 6 Y and 2 Mn, and corners with 4 Y. Through its 9 S, Y1 shares faces with 4 Y, edges with 3 Li, 2 Y and 4 Mn, and corners with 2 Li, 6 Y and 1 Mn. Through its 8 S, Y2 shares faces with 4 Y, edges with 3 Li, 2 Y and 2 Mn, and corners with 2 Li, 4 Y and 3 Mn. Through its 5 S, Mn shares edges with 2 Li and 6 Y, and corners with 4 Y and 2 Mn (Mn–S–Mn 108°).", "The formation energy is relative to bcc Li, hcp Y (ferromagnetic in r²SCAN, unlike the real metal; the moments lower that metal by about 40 meV per Y atom), antiferromagnetic δ-Mn (lower in r²SCAN than its usual form) and orthorhombic S₈.", "The Y₂S₃ in the mixture lies 9 meV per atom below a measured form, which is in space group P2_1/m (COD 4030479).", "The MnS in the mixture lies 45 meV per atom below its usual form, which is in space group Fm-3m (COD 9008675).", "Without a U, the gap in r²SCAN of a compound with moments on an open d shell can be several times too narrow."]}, "run_times": {"relaxation_and_ground_state": ["The learned potential PET-OMat, first guess at the structure, which DFT may not use (18 atoms): 8 s on 4 vCPUs (Intel Xeon).", "r²SCAN single point (18 atoms, 48 k-points, spin-polarised): 31 s on 4 vCPUs (Intel Xeon).", "r²SCAN single point, 12 runs (spin-polarised): from 17 s (36 atoms, 72 k-points, light settings) to 2.7 min (36 atoms, 80 k-points, light settings) on 16 vCPUs, summing to 12 min.", "r²SCAN relaxation, 2 runs (spin-polarised): 20 s (18 atoms, 120 k-points, 8 steps) and 3.5 min (36 atoms, 36 k-points, 7 steps) on 16 vCPUs.", "r²SCAN single point with band energies, 2 runs (36 atoms, 60 k-points, spin-polarised): 85 s (bands at 15 k-points) and 5.5 min (bands at 88 k-points) on 16 vCPUs (Intel Xeon).", "Together these used 6.2 vCPU-hours."]}}